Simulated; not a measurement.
{"formula": "C15H14N4O6", "space_group": "P-1", "property": "relaxed structure and formation energy", "method": {"name": "r²SCAN+rVV10", "program": "dft", "known_error": "On molecular and organic crystals with hydrogen in our tests, none with a Hubbard U, it put 14 formation energies 0.1 eV per atom below their measured enthalpies, and made volumes 5% too small, on average. Its competing phases and elements may have used any of our builds. Put on one zero, their energies agreed within 0.13 meV per atom in nine of ten, but about one magnetic run in fifty ended in another state."}, "notes": ["The hull is built from a list of measured and predicted phases of these elements, in the same method. Most of those were relaxed by a learned potential and then loosely by DFT, which in a few left the potential's cell as it was.", "The formation energy leaves out zero-point energy, which matters with so much hydrogen, and in our tests those of compounds rich in N–H bonds lay 0.06 to 0.19 eV per atom below their measured enthalpies.", "The cohesive energy is relative to free atoms, and not to free molecules.", "An organic compound can lie far above the hull and still keep, since its bonds change only over high barriers.", "The groups are judged by their atoms' distances, and leave out bonds to metals.", "A label such as C1 counts that element's sites, in the structure's order.", "The formation energy is relative to graphite, H₂ molecules, O₂ molecules and N₂ molecules.", "Our list of phases has no other structure of this formula, so none was compared."], "caution": "Some of these results are doubtful; see the notes after them.", "structure": {"cell": {"a": 7.928, "b": 7.912, "c": 12.942, "alpha": 91.5, "beta": 88.73, "gamma": 61.79}, "sites": [["C", "2i", 0.0168, 0.521, 0.3222], ["C", "2i", 0.0395, 0.6028, 0.2321], ["C", "2i", 0.0959, 0.7591, 0.0518], ["C", "2i", 0.1658, 0.4366, 0.3882], ["C", "2i", 0.2103, 0.6065, 0.2097], ["C", "2i", 0.1975, 1.0232, 0.2842], ["C", "2i", 0.2116, 0.1041, 0.1926], ["C", "2i", 0.3422, 0.4318, 0.3654], ["C", "2i", 0.3646, 0.5202, 0.2767], ["C", "2i", 0.3578, 0.9328, 0.3487], ["C", "2i", 0.3826, 0.0966, 0.1634], ["C", "2i", 0.3839, 0.4873, 0.8371], ["C", "2i", 0.456, 0.9929, 0.776], ["C", "2i", 0.4687, 0.0724, 0.6858], ["C", "2i", 0.5054, 0.3287, 0.4288], ["H", "2i", 0.0418, 0.1298, 0.9154], ["H", "2i", 0.0772, 0.3341, 0.8201], ["H", "2i", 0.0786, 0.6396, 0.0195], ["H", "2i", 0.1187, 0.4774, 0.6607], ["H", "2i", 0.0881, 0.1721, 0.1456], ["H", "2i", 0.1487, 0.8188, -0.0076], ["H", "2i", 0.1519, 0.3683, 0.4569], ["H", "2i", 0.2312, 0.5457, 0.8252], ["H", "2i", 0.2216, 0.8665, 0.4637], ["H", "2i", 0.3244, 0.9928, 0.7993], ["H", "2i", 0.3466, 0.1381, 0.6375], ["H", "2i", 0.4409, 0.3469, 0.8701], ["H", "2i", 0.358, 0.6799, 0.5956], ["H", "2i", 0.4075, 0.5848, 0.8884], ["O", "2i", -0.0108, 0.9823, 0.3946], ["O", "2i", 0.1128, 0.8937, 0.7533], ["O", "2i", 0.248, 0.2806, 0.0235], ["O", "2i", 0.2386, 0.6936, 0.1275], ["O", "2i", 0.4452, 0.841, 0.9602], ["O", "2i", 0.4682, 0.4749, 0.7355], ["N", "2i", 0.0152, 1.0374, 0.3094], ["N", "2i", 0.3503, 0.853, 0.4381], ["N", "2i", 0.3953, 0.1842, 0.0697], ["N", "2i", 0.4883, 0.2453, 0.5097]], "relaxed_in": "r²SCAN+rVV10", "before_relaxation": {"source": "a measured one from the Crystallography Open Database", "space_group": "P-1", "cell": {"a": 7.841, "b": 7.92, "c": 13.896, "alpha": 85.04, "beta": 82.77, "gamma": 65.89}, "sites": [["C", "2i", 0.0117, 0.4825, 0.333], ["C", "2i", 0.0346, 0.5735, 0.2461], ["C", "2i", 0.0951, 0.7525, 0.0675], ["C", "2i", 0.1564, 0.4046, 0.3907], ["C", "2i", 0.2012, 0.5909, 0.2156], ["C", "2i", 0.2074, 0.9744, 0.3097], ["C", "2i", 0.2117, 0.0608, 0.2198], ["C", "2i", 0.3275, 0.4181, 0.362], ["C", "2i", 0.3505, 0.5101, 0.2741], ["C", "2i", 0.3698, 0.8975, 0.3609], ["C", "2i", 0.3713, 0.0754, 0.1786], ["C", "2i", 0.3809, 0.5203, 0.8392], ["C", "2i", 0.4661, 0.9967, 0.7723], ["C", "2i", 0.4688, 0.0809, 0.6841], ["C", "2i", 0.485, 0.3361, 0.4206], ["H", "2i", 0.0187, 0.1588, 0.9013], ["H", "2i", 0.0643, 0.376, 0.7926], ["H", "2i", 0.0718, 0.6516, 0.0472], ["H", "2i", 0.1026, 0.526, 0.6475], ["H", "2i", 0.1044, 0.1094, 0.187], ["H", "2i", 0.1378, 0.8107, 0.0118], ["H", "2i", 0.1404, 0.3428, 0.4488], ["H", "2i", 0.2497, 0.5841, 0.8309], ["H", "2i", 0.271, 0.8005, 0.4757], ["H", "2i", 0.3567, 0.9864, 0.8008], ["H", "2i", 0.3609, 0.126, 0.6518], ["H", "2i", 0.4002, 0.4123, 0.881], ["H", "2i", 0.4, 0.6606, 0.6032], ["H", "2i", 0.4229, 0.6009, 0.8677], ["O", "2i", 0.0223, 0.8762, 0.4259], ["O", "2i", 0.1061, 0.9526, 0.6963], ["O", "2i", 0.2259, 0.2406, 0.0461], ["O", "2i", 0.2347, 0.6845, 0.1335], ["O", "2i", 0.4763, 0.8326, 0.955], ["O", "2i", 0.4844, 0.4664, 0.7474], ["N", "2i", 0.0309, 0.9659, 0.3496], ["N", "2i", 0.3712, 0.8113, 0.4488], ["N", "2i", 0.3752, 0.166, 0.0836], ["N", "2i", 0.4685, 0.2598, 0.5041]]}}, "values": {"formation_energy_eV_per_atom": -0.118, "energy_above_hull_meV_per_atom": 439, "cohesive_energy_eV_per_atom": 4.85, "band_gap_eV": 1.52, "gap_is_direct": false, "least_direct_gap_eV": 1.56, "density_g_per_cm3": 1.61, "volume_Å3_per_atom": 9.16, "magnetic_order": "none", "covalent_groups_of_non_metals_per_formula_unit": {"C15H14N4O6": 1}, "dimensions_of_bonding": 0, "is_polar": false, "nearest_neighbours_Å": {"H–N": 1.02, "C–H": 1.08, "O–N": 1.23, "C–N": 1.29, "C–O": 1.35, "C–C": 1.36}, "neighbours": {"C1, C2, C4, C7, C13 and C14": "1 H at 1.08 to 1.09 Å and 2 C at 1.36 to 1.42 Å (C–C–C 119 to 121°)", "C3 and C12": "3 H at 1.09 Å and 1 O at 1.42 to 1.44 Å", "C5 and C9": "1 O at 1.35 Å and 2 C at 1.39 to 1.42 Å", "C6, C10 and C11": "2 C at 1.37 to 1.43 Å and 1 N at 1.35 to 1.44 Å", "C8": "3 C (1 at 1.40, 1 at 1.41 and 1 at 1.45 Å)", "C15": "1 H at 1.09 Å, 1 N at 1.29 Å and 1 C at 1.45 Å (N–C–C 120°)", "H1, H2, H3, H4, H5, H6, H7, H8, H10, H11, H12, H13 and H14": "1 C at 1.08 to 1.09 Å", "H9": "1 N at 1.02 Å, facing 1 O at 1.88 Å (N–H···O 127°)", "O1, O2, O3 and O5": "1 N at 1.23 to 1.24 Å", "O4 and O6": "2 C at 1.35 to 1.44 Å (117 to 121° apart)", "N1 and N3": "2 O at 1.23 to 1.24 Å (122 to 123° apart) and 1 C at 1.43 to 1.44 Å", "N2": "1 H at 1.02 Å, 1 C at 1.35 Å and 1 N at 1.35 Å (C–N–N 120°)", "N4": "1 C at 1.29 Å and 1 N at 1.35 Å (C–N–N 116°)"}, "lowest_mixture_of_other_formulas": [{"formula": "NH4CH2O2N", "space_group": "Ibam", "share_of_atoms": 0.423, "formation_energy_eV_per_atom": -0.731, "structure_is_from": "the Materials Project"}, {"formula": "C", "share_of_atoms": 0.321}, {"formula": "NH4HCO3", "space_group": "Pccn", "share_of_atoms": 0.256, "formation_energy_eV_per_atom": -0.965, "structure_is_from": "the Materials Project"}], "energy_above_that_mixture_meV_per_atom": 439}, "measured": ["Measured at 298 K: a = 7.841 Å, b = 7.920 Å, c = 13.896 Å, α = 85.04°, β = 82.77° and γ = 65.89° (Xin et al., Acta Crystallographica E, 2011; COD 2230118). The relaxed volume is 8.5% smaller. In the measured cell, the relaxed fractional coordinates put the farthest atom 0.88 Å from its measured place."], "notes_on_the_results": {"notes": ["DFT reaches this structure both by itself and after a learned potential has taken the relaxation's first steps. No distortion of lower symmetry was looked for, except any that an order of spins or orbitals brings, so the crystal may be unstable against one.", "The crystal's relaxation moved far from the starting structure.", "Its volume ends 8% smaller and its cell's c ends 7% shorter than in the measured structure from which it began. The calculation leaves out thermal and zero-point expansion.", "The strongest bonds, judged by their lengths, form separate C₁₅H₁₄O₆N₄ groups, and the shortest contact between those is H–O at 2.25 Å. Between atoms other than H it is O–O at 2.75 Å.", "No moments survive from a start with parallel spins.", "The band gap is indirect, from the zone-boundary point k = (0.5, 0, 0.5) to the zone-boundary point k = (0, 0.5, −0.5). The least direct gap lies at the zone-boundary point k = (0, 0, 0.5). Here k is in the reciprocal axes of the conventional cell.", "In our tests on crystals of molecules, so narrow a gap in r²SCAN+rVV10 was typically 25 to 40% narrower than HSE06's, which may itself be too narrow."]}, "run_times": {"relaxation_and_ground_state": ["The learned potential PET-MAD, first guess at the structure, which DFT may not use (78 atoms): 1.7 min on 4 vCPUs (AMD EPYC).", "r²SCAN+rVV10 single point, 2 runs (78 atoms, 18 k-points, spin-polarised): 16 to 19 s each on 16 vCPUs (AMD EPYC).", "r²SCAN+rVV10 relaxation, 5 runs (78 atoms): from 9 s (18 k-points, 2 steps) to 55 s (18 k-points, 19 steps) on 16 vCPUs (AMD EPYC), summing to 2.3 min.", "r²SCAN+rVV10 single point with band energies, 2 runs (78 atoms, 18 k-points): 27 s (bands at 66 k-points) and 51 s (bands at 60 k-points) on 16 vCPUs.", "Together these used 74 vCPU-minutes."]}}